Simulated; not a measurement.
{"formula": "KSn4(PO4)3", "space_group": "R3c", "property": "electric field gradients and quadrupole couplings", "method": {"name": "r²SCAN", "program": "dft", "known_error": "In our tests on 74 crystals, 83 quadrupole couplings of various elements lay typically 10% from the measured ones, and within 25% four times in five, though small ones can be far off."}, "notes": ["The gradients are for atoms at rest. Vzz is the tensor's principal value of largest size. A coupling is the size of eQVzz/h, for the isotope's tabulated quadrupole moment Q (Stone, IAEA, INDC(NDS)-0833, 2021). A site's number counts its element's sites in the structure's order.", "Spin–orbit coupling is left out, which can move the gradients at and beside Sn. In our tests it moved some heavy elements' by next to nothing, and Bi's in Bi₂Se₃ by over half.", "The remaining notes are on the crystal's structure and ground state.", "The gap in r²SCAN is typically 20 to 30% too narrow, by our tests."], "structure": {"cell": {"a": 9.829, "c": 24.57}, "sites": [["K", "6a", 0, 0, -0.0007], ["Sn", "6a", 0, 0, 0.1492], ["Sn", "18b", 0.1593, 0.409, 0.453], ["P", "18b", 0.005, 0.4703, 0.2494], ["O", "18b", 0.0114, 0.4681, 0.6932], ["O", "18b", 0.0381, 0.2504, 0.9137], ["O", "18b", 0.1119, 0.3712, 0.1266], ["O", "18b", 0.1673, 0.4907, 0.2634]], "relaxed_in": "r²SCAN", "starting_structure": "a measured one from the Crystallography Open Database"}, "values": {"sites": {"K": {"Vzz_1e21_V_per_m2": 1.4, "asymmetry": 0.0, "Vzz_axis": "along c", "isotope": "39K", "quadrupole_coupling_size_MHz": 2.05, "highest_NQR_line_MHz": 1.02}, "Sn1": {"Vzz_1e21_V_per_m2": -27.4, "asymmetry": 0.0}, "Sn2": {"Vzz_1e21_V_per_m2": -27.0, "asymmetry": 0.09}, "P": {"Vzz_1e21_V_per_m2": -0.43, "asymmetry": 0.28}, "O1": {"Vzz_1e21_V_per_m2": 9.43, "asymmetry": 0.44, "isotope": "17O", "quadrupole_coupling_size_MHz": 5.84, "highest_NQR_line_MHz": 1.69}, "O2": {"Vzz_1e21_V_per_m2": 10.1, "asymmetry": 0.26, "isotope": "17O", "quadrupole_coupling_size_MHz": 6.26, "highest_NQR_line_MHz": 1.85}, "O3": {"Vzz_1e21_V_per_m2": 9.66, "asymmetry": 0.34, "isotope": "17O", "quadrupole_coupling_size_MHz": 5.98, "highest_NQR_line_MHz": 1.76}, "O4": {"Vzz_1e21_V_per_m2": 9.48, "asymmetry": 0.38, "isotope": "17O", "quadrupole_coupling_size_MHz": 5.87, "highest_NQR_line_MHz": 1.71}}}, "ground_state": {"method": "r²SCAN", "program": "dft", "energy_above_hull_meV_per_atom": 0, "magnetic_order": "none"}, "run_times": {"this_property": ["r²SCAN single point with electric field gradients (40 atoms, 4×4×4 k-mesh): 19 s on 16 vCPUs (AMD EPYC)."]}}